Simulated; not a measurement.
{"formula": "Hf2Zr3Zn", "space_group": "P4/mmm", "property": "Bader charges", "method": {"name": "r²SCAN, with Bader's analysis of an all-electron density by linearised augmented plane waves (LAPW), on the structure that was relaxed by PAW", "program": "The DFT code, after a first analysis in the DFT code", "known_error": "LAPW is used since a first analysis by PAW showed a very flat density between the atoms. There a small change of the density can create, remove or multiply the electrons outside the atoms, and the DFT code warns that even a small error or strain can change an atom's charge by over 1 e. We give no figure for LAPW's own error, and these values are for one functional, one volume and one k-mesh, and for its default basis. A larger basis can still change or remove a faint maximum."}, "notes": ["Sites are numbered by element in the order of the structure's list, and are given only where an element's atoms differ by 0.05 e or more.", "A Bader charge is not an oxidation state: in a salt it's usually smaller, and in an alloy it also counts how the atoms share the space.", "Our own script averages the atoms' charges, and gives any maximum of the density on a bond between two like atoms of a non-metal or metalloid to those atoms.", "Electrons between the atoms, as in an electride, count as an atom's unless the density has a maximum there.", "The values leave out spin–orbit coupling."], "structure": {"cell": {"a": 3.216, "c": 12.49}, "sites": [["Hf", "2g", 0, 0, 0.1803], ["Zr", "1c", 0.5, 0.5, 0], ["Zr", "2h", 0.5, 0.5, 0.3536], ["Zn", "1b", 0, 0, 0.5]], "relaxed_in": "r²SCAN", "starting_structure": "a calculated one from the Alexandria database"}, "values": {"mean_charges_e": {"Hf": -0.11, "Zr": 0.53, "Zn": -1.15}, "charges_of_unlike_sites_e": {"Zr1": 0.24, "Zr2": 0.68}, "mean_basin_volumes_Å3": {"Hf": 23.7, "Zr": 19.8, "Zn": 21.1}, "electrons_outside_the_atoms_per_formula_unit": 0.23}, "ground_state": {"method": "r²SCAN", "program": "dft", "energy_above_hull_meV_per_atom": 57, "magnetic_order": "none"}, "notes_on_the_results": {"notes": ["The density has maxima away from the nuclei, whose 0.23 electrons per formula unit belong to no atom.", "Those maxima are faint: on the way to a nearby nucleus the density falls by at most 0.032%. The charges of a formula unit's atoms add up to the electrons outside the atoms, and so depend on them too.", "A run by PAW on the same build, with a cutoff of 700 eV, has 0.23 electrons per formula unit outside the atoms, and the same charges within 0.01 e."]}, "run_times": {"this_property": ["r²SCAN single point with Bader charges (6 atoms, 676 k-points): 35 s on 4 vCPUs (AMD EPYC).", "r²SCAN all-electron LAPW single point with Bader charges (6 atoms, 676 k-points): 1.7 min on 4 vCPUs (Intel Xeon).", "r²SCAN single point with Bader charges (6 atoms, 676 k-points, 700 eV cutoff): 18 s on 4 vCPUs (Intel Xeon).", "Together these used 10 vCPU-minutes."]}}